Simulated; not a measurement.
{"material": "amorphous Zn₆₃Al₂₂W₁₀Mg₅ oxide", "nominal_atomic_percent": {"Al": 9.52, "Mg": 2.16, "O": 56.71, "W": 4.33, "Zn": 27.27}, "how_its_cells_were_made": "The learned potential PET-MAD-S 1.6 cooled 6 melts of about 99 atoms (starting temperature 2900 to 3300 K) at 65 to 72 K/ps, with its pressure corrected to DFT's, to 45% of their starting temperature, and then to 300 K in a few ps. VASP, in r²SCAN+rVV10 without spin, then relaxed each glass's atoms and volume at 0 K. Springs kept the hot anions from pairing. So fast a quench leaves more disorder than a real glass has, and the composition may really crystallise or unmix.", "cell": "Number 1 of 6. One cell's values scatter about the glass's.", "atoms_in_the_cell": {"Al": 10, "Mg": 2, "O": 56, "W": 4, "Zn": 27}, "structure": {"method": "A learned potential's quench, last relaxed in r²SCAN+rVV10 by our DFT code.", "cubic_cell_side_angstrom": 10.445, "positions_angstrom": {"Al": [[3.98, 4.33, 4.19], [8.69, 0.87, 4.31], [0.44, 8.04, 3.44], [2.0, 3.27, 6.74], [2.67, 9.54, 5.32], [1.25, 9.18, 8.23], [6.79, 1.59, 1.78], [4.03, 5.86, 9.55], [6.76, 2.84, 4.88], [5.71, 10.32, 8.9]], "Mg": [[5.48, 4.31, 7.27], [9.57, 6.06, 1.0]], "O": [[4.55, 4.3, 8.97], [2.26, 0.01, 9.2], [9.32, 2.24, 8.57], [3.01, 2.55, 0.33], [5.93, 2.53, 6.48], [5.26, 5.57, 3.62], [1.8, 6.32, 4.94], [9.15, 10.15, 5.69], [8.27, 2.1, 5.58], [2.4, 9.49, 1.39], [4.73, 1.31, 9.31], [10.34, 4.0, 3.83], [1.93, 4.99, 7.35], [1.45, 2.8, 8.7], [8.67, 7.69, 7.73], [0.49, 2.54, 6.16], [10.26, 1.09, 3.47], [3.89, 6.85, 8.07], [5.44, 9.15, 10.12], [2.66, 3.42, 5.03], [9.65, 5.59, 9.36], [5.29, 0.72, 2.07], [7.95, 0.69, 0.84], [3.54, 8.05, 5.8], [4.11, 0.06, 4.78], [1.32, 7.51, 7.3], [0.17, 4.05, 0.94], [4.18, 5.24, 5.89], [6.48, 6.2, 7.04], [10.22, 9.25, 2.29], [9.34, 5.34, 6.75], [7.7, 2.23, 3.2], [0.86, 8.06, 9.68], [9.66, 7.44, 4.52], [6.41, 8.12, 5.2], [3.0, 4.87, 2.68], [7.35, 0.34, 8.47], [5.18, 2.99, 3.96], [10.05, 9.96, 8.45], [6.32, 3.17, 1.07], [7.37, 4.08, 8.22], [0.43, 0.93, 0.71], [7.4, 4.49, 4.81], [0.7, 6.79, 2.19], [7.2, 6.38, 9.57], [7.59, 10.04, 3.55], [8.13, 5.02, 1.76], [5.09, 8.24, 2.31], [1.68, 10.05, 6.68], [2.42, 5.87, 10.33], [3.27, 2.09, 7.32], [5.1, 6.11, 0.51], [1.65, 9.19, 3.95], [5.07, 9.82, 7.38], [8.41, 7.91, 0.75], [2.25, 1.43, 2.87]], "W": [[2.82, 1.69, 9.13], [8.04, 5.76, 8.07], [1.08, 0.18, 2.15], [2.84, 6.43, 6.42]], "Zn": [[7.67, 2.13, 7.56], [8.32, 9.51, 1.8], [9.11, 0.8, 9.79], [1.05, 6.13, 8.87], [4.93, 3.0, 10.31], [1.11, 2.46, 4.23], [6.4, 7.73, 0.53], [4.71, 1.02, 6.41], [5.58, 9.32, 3.84], [6.69, 4.49, 2.88], [10.15, 7.08, 6.31], [6.48, 6.2, 5.01], [10.16, 3.55, 9.58], [0.02, 0.82, 6.83], [9.35, 8.3, 9.57], [9.36, 3.84, 5.51], [5.36, 8.01, 6.93], [4.1, 1.48, 3.38], [1.2, 5.27, 3.39], [4.28, 6.49, 2.27], [8.32, 9.59, 7.35], [9.28, 3.45, 2.32], [2.1, 4.18, 1.03], [6.78, 4.94, 0.34], [8.21, 8.62, 4.77], [1.84, 7.65, 0.81], [4.37, 9.7, 1.19]]}}, "density": {"method": "The volume that VASP's r²SCAN+rVV10 gave after the learned potential's quench.", "known_error": "It was 4% from the measured density (root mean square) in 45 oxide glasses and dense films.", "g_per_cm3": 5.41}, "thermal_conductivity": {"method": "Calculated by the harmonic theory of Allen and Feldman, in r²SCAN+rVV10 without spin, by our plane-wave PAW DFT code. That relaxed the cell's atoms again at its volume, to 0.003 eV/Å, and found its force constants by perturbation theory, at 500 eV and Γ. They were interpolated to 4×4×4 wavevectors, with the long-ranged forces of the Born charges. A mode's diffusivity sums its couplings to the others by the heat flux, and we gave that sum's delta function a Gaussian's standard deviation of 1.1 meV, which is four spacings of the lower half of the modes. The modes have Bose–Einstein statistics, and the structure is frozen at every temperature. Anharmonicity, the long free paths of sound waves, any electrons' heat and a film's interfaces are left out.", "known_error": "It usually reads low, and it failed its check on films. For about 55 bulk oxide glasses at room temperature, it gave a median 0.8 of the measured value, and 0.65 to 1.1 for eight in ten. About a quarter of those were measured as diffusivities, which we multiplied by our own heat capacities. For 19 oxide and nitride films the median was 0.8 too, but that range was 0.5 to 1.6, and it predicted the changes between one laboratory's films no better than assuming none. In–Zn and In–Ga–Zn oxides read 0.45 to 0.75, and no oxide of Hf or Zr could be checked. Other temperatures are nearly unchecked, and the cold values can be much lower still, as Si₃N₄'s was at 100 K.", "at_300_k_w_per_m_k": 0.788, "along_x_y_and_z_at_300_k_w_per_m_k": [0.759, 0.786, 0.818], "by_temperature_w_per_m_k": {"100 K": 0.418, "150 K": 0.562, "200 K": 0.664, "250 K": 0.736, "300 K": 0.788, "400 K": 0.852, "500 K": 0.888, "600 K": 0.91}}, "dielectric_response": {"method": "Perturbation theory in r²SCAN+rVV10 by our DFT code, on a shifted 2×2×2 mesh, with the ions' part from the harmonic modes at Γ. One soft mode can dominate that part in a cell.", "known_error": "These weren't themselves checked against measurements. In 356 oxide cells both constants were a median 2% above those of a method in VASP, whose static constant erred by about 25% against measured oxides. That one was 1.6 to 1.8 times too high for five of nine films with much La or Zr, and only 0.4 to 0.6 of the four highest measured constants, those of Nb₂O₅, SrTa₂O₆, LaLuO₃ and a bismuth borate.", "electronic_dielectric_constant": 3.9, "static_dielectric_constant": 15.4, "mean_born_charges_e": {"Al": 2.86, "Mg": 2.15, "O": -2.06, "W": 6.1, "Zn": 2.15}}, "run_times": ["r²SCAN+rVV10 relaxation, perturbation theory with a field and Allen–Feldman sums in our DFT code (99 atoms): 518 s on 16 vCPUs (AMD EPYC)."]}